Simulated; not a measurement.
{"series": "Core levels after adsorption of SiMe2(NMe2)2 on α-Al₂O₃(0001)", "what_changes": "how the surface is ended", "about": "These values are gathered from the members' own records, and the series may have further members that aren't given here. A pair of members is compared in the methods that have both. The methods disagree on it if two put it in opposite orders, each by more than any stated margin, and it's otherwise too close to tell if one is within that margin. Signs are counted likewise. A percentage is null where the mean size is within the margin. Agreement between methods doesn't show that they're right.", "quantities": [{"quantity": "Si 2p3/2 binding energy from the clean face's vacuum level, in eV", "methods_and_checks": ["Plane-wave PAW DFT in VASP 6.6.1, as the difference of total energies with and without a core hole, corrected on a surface for the hole's periodic images. Each functional takes the same structure, which r²SCAN+rVV10 in our DFT code relaxed, mostly from a learned potential's proposal. Each element's binding energies are tied to one measured line, so the functionals' agreement on their size shows little, and it's their changes between members that test them. The runs have a frozen core, and on our test molecules r²SCAN's 2p shifts of Al, Si, P and S were on average 6 to 7% larger than all-electron PySCF's, by up to 0.6 eV, and some metals' were off by as large a share or more. A small shift whose initial- and final-state parts nearly cancel can be off by a larger one. A member with unlike atoms of an element gives the sort that its note names. Unless the quantity names an element, that atom can be of another element from one member to the next, as the one that binds comes first. Outside metals each face has its own zero, its vacuum level, so a change of binding energy between faces includes that of their potentials, and spectra wouldn't show it as it stands. Members can differ in their site and coverage, and their own records have the known errors."], "members": [{"member": "bare α-Al₂O₃(0001)", "note": "2p3/2 of Si in SiMe2(NMe2)2, bonded to 2 C and 2 N; its sort is unchecked against measurements", "r²SCAN": 107.46, "HSE06": 107.54, "PBEsol": 107.41}, {"member": "hydroxylated α-Al₂O₃(0001), with 15.3 bridging OH per nm²", "note": "2p3/2 of Si in SiMe2(NMe2)2 (which has no bond to the surface), bonded to 2 N and 2 C; its sort is unchecked against measurements", "r²SCAN": 105.56, "HSE06": 105.58, "PBEsol": 105.51}], "agreement": {"margin": 0.1, "all methods": {"on_each_member's_sign": {"agree": 2, "disagree": 0}, "on_each_pair's_order": {"agree": 1, "disagree": 0}}, "HSE06 against r²SCAN": {"on_each_member's_sign": {"agree": 2, "disagree": 0}, "on_each_pair's_order": {"agree": 1, "disagree": 0}, "mean_difference": 0.05, "mean_absolute_difference_as_percent_of_the_mean_size": 0.0, "mean_absolute_difference_in_changes_between_members_as_percent_of_their_mean_size": 3.2}, "PBEsol against r²SCAN": {"on_each_member's_sign": {"agree": 2, "disagree": 0}, "on_each_pair's_order": {"agree": 1, "disagree": 0}, "mean_difference": -0.05, "mean_absolute_difference_as_percent_of_the_mean_size": 0.0, "mean_absolute_difference_in_changes_between_members_as_percent_of_their_mean_size": 0.0}}}, {"quantity": "shift from free SiMe2(NMe2)2's Si bonded to 2 N and 2 C, in eV", "methods_and_checks": ["Plane-wave PAW DFT in VASP 6.6.1, as the difference of total energies with and without a core hole, corrected on a surface for the hole's periodic images. Each functional takes the same structure, which r²SCAN+rVV10 in our DFT code relaxed, mostly from a learned potential's proposal. Each element's binding energies are tied to one measured line, so the functionals' agreement on their size shows little, and it's their changes between members that test them. The runs have a frozen core, and on our test molecules r²SCAN's 2p shifts of Al, Si, P and S were on average 6 to 7% larger than all-electron PySCF's, by up to 0.6 eV, and some metals' were off by as large a share or more. A small shift whose initial- and final-state parts nearly cancel can be off by a larger one. A member with unlike atoms of an element gives the sort that its note names. Unless the quantity names an element, that atom can be of another element from one member to the next, as the one that binds comes first. Outside metals each face has its own zero, its vacuum level, so a change of binding energy between faces includes that of their potentials, and spectra wouldn't show it as it stands. Members can differ in their site and coverage, and their own records have the known errors."], "members": [{"member": "bare α-Al₂O₃(0001)", "note": "2p3/2 of Si in SiMe2(NMe2)2, bonded to 2 C and 2 N; counted from free SiMe2(NMe2)2's Si bonded to 2 N and 2 C; its sort is unchecked against measurements", "r²SCAN": 1.52, "HSE06": 1.57, "PBEsol": 1.5}, {"member": "hydroxylated α-Al₂O₃(0001), with 15.3 bridging OH per nm²", "note": "2p3/2 of Si in SiMe2(NMe2)2 (which has no bond to the surface), bonded to 2 N and 2 C; counted from free SiMe2(NMe2)2's Si bonded to 2 N and 2 C; its sort is unchecked against measurements", "r²SCAN": -0.38, "HSE06": -0.39, "PBEsol": -0.4}], "agreement": {"margin": 0.1, "all methods": {"on_each_member's_sign": {"agree": 2, "disagree": 0}, "on_each_pair's_order": {"agree": 1, "disagree": 0}}, "HSE06 against r²SCAN": {"on_each_member's_sign": {"agree": 2, "disagree": 0}, "on_each_pair's_order": {"agree": 1, "disagree": 0}, "mean_difference": 0.02, "mean_absolute_difference_as_percent_of_the_mean_size": 3.2, "mean_absolute_difference_in_changes_between_members_as_percent_of_their_mean_size": 3.2}, "PBEsol against r²SCAN": {"on_each_member's_sign": {"agree": 2, "disagree": 0}, "on_each_pair's_order": {"agree": 1, "disagree": 0}, "mean_difference": -0.02, "mean_absolute_difference_as_percent_of_the_mean_size": 2.1, "mean_absolute_difference_in_changes_between_members_as_percent_of_their_mean_size": 0.0}}}, {"quantity": "N 1s binding energy from the clean face's vacuum level, in eV", "methods_and_checks": ["Plane-wave PAW DFT in VASP 6.6.1, as the difference of total energies with and without a core hole, corrected on a surface for the hole's periodic images. Each functional takes the same structure, which r²SCAN+rVV10 in our DFT code relaxed, mostly from a learned potential's proposal. Each element's binding energies are tied to one measured line, so the functionals' agreement on their size shows little, and it's their changes between members that test them. The runs have a frozen core, and on our test molecules r²SCAN's 2p shifts of Al, Si, P and S were on average 6 to 7% larger than all-electron PySCF's, by up to 0.6 eV, and some metals' were off by as large a share or more. A small shift whose initial- and final-state parts nearly cancel can be off by a larger one. A member with unlike atoms of an element gives the sort that its note names. Unless the quantity names an element, that atom can be of another element from one member to the next, as the one that binds comes first. Outside metals each face has its own zero, its vacuum level, so a change of binding energy between faces includes that of their potentials, and spectra wouldn't show it as it stands. Members can differ in their site and coverage, and their own records have the known errors."], "members": [{"member": "bare α-Al₂O₃(0001)", "note": "1s of N in SiMe2(NMe2)2, bonded to 2 C and Si, and to Al of the surface; its sort is unchecked against measurements", "r²SCAN": 405.28, "HSE06": 405.36, "PBEsol": 405.4}, {"member": "hydroxylated α-Al₂O₃(0001), with 15.3 bridging OH per nm²", "note": "1s of N in SiMe2(NMe2)2 (which has no bond to the surface), bonded to 2 C and Si; its sort is unchecked against measurements", "r²SCAN": 403.21, "HSE06": 403.24, "PBEsol": 403.34}], "agreement": {"margin": 0.1, "all methods": {"on_each_member's_sign": {"agree": 2, "disagree": 0}, "on_each_pair's_order": {"agree": 1, "disagree": 0}}, "HSE06 against r²SCAN": {"on_each_member's_sign": {"agree": 2, "disagree": 0}, "on_each_pair's_order": {"agree": 1, "disagree": 0}, "mean_difference": 0.055, "mean_absolute_difference_as_percent_of_the_mean_size": 0.0, "mean_absolute_difference_in_changes_between_members_as_percent_of_their_mean_size": 2.4}, "PBEsol against r²SCAN": {"on_each_member's_sign": {"agree": 2, "disagree": 0}, "on_each_pair's_order": {"agree": 1, "disagree": 0}, "mean_difference": 0.125, "mean_absolute_difference_as_percent_of_the_mean_size": 0.0, "mean_absolute_difference_in_changes_between_members_as_percent_of_their_mean_size": 0.5}}}, {"quantity": "shift from free SiMe2(NMe2)2's N bonded to 2 C and Si, in eV", "methods_and_checks": ["Plane-wave PAW DFT in VASP 6.6.1, as the difference of total energies with and without a core hole, corrected on a surface for the hole's periodic images. Each functional takes the same structure, which r²SCAN+rVV10 in our DFT code relaxed, mostly from a learned potential's proposal. Each element's binding energies are tied to one measured line, so the functionals' agreement on their size shows little, and it's their changes between members that test them. The runs have a frozen core, and on our test molecules r²SCAN's 2p shifts of Al, Si, P and S were on average 6 to 7% larger than all-electron PySCF's, by up to 0.6 eV, and some metals' were off by as large a share or more. A small shift whose initial- and final-state parts nearly cancel can be off by a larger one. A member with unlike atoms of an element gives the sort that its note names. Unless the quantity names an element, that atom can be of another element from one member to the next, as the one that binds comes first. Outside metals each face has its own zero, its vacuum level, so a change of binding energy between faces includes that of their potentials, and spectra wouldn't show it as it stands. Members can differ in their site and coverage, and their own records have the known errors."], "members": [{"member": "bare α-Al₂O₃(0001)", "note": "1s of N in SiMe2(NMe2)2, bonded to 2 C and Si, and to Al of the surface; counted from free SiMe2(NMe2)2's N bonded to 2 C and Si; its sort is unchecked against measurements", "r²SCAN": 1.63, "HSE06": 1.68, "PBEsol": 1.59}, {"member": "hydroxylated α-Al₂O₃(0001), with 15.3 bridging OH per nm²", "note": "1s of N in SiMe2(NMe2)2 (which has no bond to the surface), bonded to 2 C and Si; counted from free SiMe2(NMe2)2's N bonded to 2 C and Si; its sort is unchecked against measurements", "r²SCAN": -0.44, "HSE06": -0.44, "PBEsol": -0.47}], "agreement": {"margin": 0.1, "all methods": {"on_each_member's_sign": {"agree": 2, "disagree": 0}, "on_each_pair's_order": {"agree": 1, "disagree": 0}}, "HSE06 against r²SCAN": {"on_each_member's_sign": {"agree": 2, "disagree": 0}, "on_each_pair's_order": {"agree": 1, "disagree": 0}, "mean_difference": 0.025, "mean_absolute_difference_as_percent_of_the_mean_size": 2.4, "mean_absolute_difference_in_changes_between_members_as_percent_of_their_mean_size": 2.4}, "PBEsol against r²SCAN": {"on_each_member's_sign": {"agree": 2, "disagree": 0}, "on_each_pair's_order": {"agree": 1, "disagree": 0}, "mean_difference": -0.035, "mean_absolute_difference_as_percent_of_the_mean_size": 3.4, "mean_absolute_difference_in_changes_between_members_as_percent_of_their_mean_size": 0.5}}}, {"quantity": "C 1s binding energy from the clean face's vacuum level, in eV", "methods_and_checks": ["Plane-wave PAW DFT in VASP 6.6.1, as the difference of total energies with and without a core hole, corrected on a surface for the hole's periodic images. Each functional takes the same structure, which r²SCAN+rVV10 in our DFT code relaxed, mostly from a learned potential's proposal. Each element's binding energies are tied to one measured line, so the functionals' agreement on their size shows little, and it's their changes between members that test them. The runs have a frozen core, and on our test molecules r²SCAN's 2p shifts of Al, Si, P and S were on average 6 to 7% larger than all-electron PySCF's, by up to 0.6 eV, and some metals' were off by as large a share or more. A small shift whose initial- and final-state parts nearly cancel can be off by a larger one. A member with unlike atoms of an element gives the sort that its note names. Unless the quantity names an element, that atom can be of another element from one member to the next, as the one that binds comes first. Outside metals each face has its own zero, its vacuum level, so a change of binding energy between faces includes that of their potentials, and spectra wouldn't show it as it stands. Members can differ in their site and coverage, and their own records have the known errors."], "members": [{"member": "bare α-Al₂O₃(0001)", "note": "1s of C in SiMe2(NMe2)2, bonded to 3 H and Si; the mean of 1 at 289.60 and 1 at 290.37 in r²SCAN; its sort is unchecked against measurements", "r²SCAN": 289.98, "HSE06": 290.02, "PBEsol": 290.03}, {"member": "hydroxylated α-Al₂O₃(0001), with 15.3 bridging OH per nm²", "note": "1s of C in SiMe2(NMe2)2 (which has no bond to the surface), bonded to 3 H and N; its sort is unchecked against measurements", "r²SCAN": 290.25, "HSE06": 290.27, "PBEsol": 290.2}]}, {"quantity": "shift from free SiMe2(NMe2)2's C bonded to 3 H and Si, in eV", "methods_and_checks": ["Plane-wave PAW DFT in VASP 6.6.1, as the difference of total energies with and without a core hole, corrected on a surface for the hole's periodic images. Each functional takes the same structure, which r²SCAN+rVV10 in our DFT code relaxed, mostly from a learned potential's proposal. Each element's binding energies are tied to one measured line, so the functionals' agreement on their size shows little, and it's their changes between members that test them. The runs have a frozen core, and on our test molecules r²SCAN's 2p shifts of Al, Si, P and S were on average 6 to 7% larger than all-electron PySCF's, by up to 0.6 eV, and some metals' were off by as large a share or more. A small shift whose initial- and final-state parts nearly cancel can be off by a larger one. A member with unlike atoms of an element gives the sort that its note names. Unless the quantity names an element, that atom can be of another element from one member to the next, as the one that binds comes first. Outside metals each face has its own zero, its vacuum level, so a change of binding energy between faces includes that of their potentials, and spectra wouldn't show it as it stands. Members can differ in their site and coverage, and their own records have the known errors."], "members": [{"member": "bare α-Al₂O₃(0001)", "note": "1s of C in SiMe2(NMe2)2, bonded to 3 H and Si; the mean of 1 at 0.02 and 1 at 0.79 in r²SCAN; counted from free SiMe2(NMe2)2's C bonded to 3 H and Si; its sort is unchecked against measurements", "r²SCAN": 0.4, "HSE06": 0.42, "PBEsol": 0.39}, {"member": "hydroxylated α-Al₂O₃(0001), with 15.3 bridging OH per nm²", "note": "1s of C in SiMe2(NMe2)2 (which has no bond to the surface), bonded to 3 H and Si; counted from free SiMe2(NMe2)2's C bonded to 3 H and Si; its sort is unchecked against measurements", "r²SCAN": -0.65, "HSE06": -0.64, "PBEsol": -0.68}], "agreement": {"margin": 0.1, "all methods": {"on_each_member's_sign": {"agree": 2, "disagree": 0}, "on_each_pair's_order": {"agree": 1, "disagree": 0}}, "HSE06 against r²SCAN": {"on_each_member's_sign": {"agree": 2, "disagree": 0}, "on_each_pair's_order": {"agree": 1, "disagree": 0}, "mean_difference": 0.015, "mean_absolute_difference_as_percent_of_the_mean_size": 2.9, "mean_absolute_difference_in_changes_between_members_as_percent_of_their_mean_size": 1.0}, "PBEsol against r²SCAN": {"on_each_member's_sign": {"agree": 2, "disagree": 0}, "on_each_pair's_order": {"agree": 1, "disagree": 0}, "mean_difference": -0.02, "mean_absolute_difference_as_percent_of_the_mean_size": 3.8, "mean_absolute_difference_in_changes_between_members_as_percent_of_their_mean_size": 1.9}}}, {"quantity": "shift from free SiMe2(NMe2)2's C bonded to 3 H and N, in eV", "methods_and_checks": ["Plane-wave PAW DFT in VASP 6.6.1, as the difference of total energies with and without a core hole, corrected on a surface for the hole's periodic images. Each functional takes the same structure, which r²SCAN+rVV10 in our DFT code relaxed, mostly from a learned potential's proposal. Each element's binding energies are tied to one measured line, so the functionals' agreement on their size shows little, and it's their changes between members that test them. The runs have a frozen core, and on our test molecules r²SCAN's 2p shifts of Al, Si, P and S were on average 6 to 7% larger than all-electron PySCF's, by up to 0.6 eV, and some metals' were off by as large a share or more. A small shift whose initial- and final-state parts nearly cancel can be off by a larger one. A member with unlike atoms of an element gives the sort that its note names. Unless the quantity names an element, that atom can be of another element from one member to the next, as the one that binds comes first. Outside metals each face has its own zero, its vacuum level, so a change of binding energy between faces includes that of their potentials, and spectra wouldn't show it as it stands. Members can differ in their site and coverage, and their own records have the known errors."], "members": [{"member": "bare α-Al₂O₃(0001)", "note": "1s of C in SiMe2(NMe2)2, bonded to 3 H and N; counted from free SiMe2(NMe2)2's C bonded to 3 H and N; its sort is unchecked against measurements", "r²SCAN": 0.36, "HSE06": 0.39, "PBEsol": 0.33}, {"member": "hydroxylated α-Al₂O₃(0001), with 15.3 bridging OH per nm²", "note": "1s of C in SiMe2(NMe2)2 (which has no bond to the surface), bonded to 3 H and N; counted from free SiMe2(NMe2)2's C bonded to 3 H and N; its sort is unchecked against measurements", "r²SCAN": -0.78, "HSE06": -0.78, "PBEsol": -0.82}], "agreement": {"margin": 0.1, "all methods": {"on_each_member's_sign": {"agree": 2, "disagree": 0}, "on_each_pair's_order": {"agree": 1, "disagree": 0}}, "HSE06 against r²SCAN": {"on_each_member's_sign": {"agree": 2, "disagree": 0}, "on_each_pair's_order": {"agree": 1, "disagree": 0}, "mean_difference": 0.015, "mean_absolute_difference_as_percent_of_the_mean_size": 2.6, "mean_absolute_difference_in_changes_between_members_as_percent_of_their_mean_size": 2.6}, "PBEsol against r²SCAN": {"on_each_member's_sign": {"agree": 2, "disagree": 0}, "on_each_pair's_order": {"agree": 1, "disagree": 0}, "mean_difference": -0.035, "mean_absolute_difference_as_percent_of_the_mean_size": 6.1, "mean_absolute_difference_in_changes_between_members_as_percent_of_their_mean_size": 0.9}}}]}